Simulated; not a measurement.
{"material": "amorphous Ta₀.₆Ti₀.₄O₂.₃ on Si", "family": "amorphous insulators on silicon, germanium and other cubic channels", "design": {"channel": "Si", "host": "Ta", "guest": "Ti", "share": 0.4, "nitrogen": 0}, "what": "one periodic stack of amorphous Ta₀.₆Ti₀.₄O₂.₃ and Si(001), with two interfaces", "formula": "Ta20Ti13O92Si88", "method": "A stack is periodic, with two abrupt interfaces on Si(001), and has no native oxide, interlayer, hydrogen or fixed charge. The insulator has just enough extra anions to take the electrons of the faces' cut bonds. The insulator was melted and quenched between the faces by the learned potential PET-MAD, with every mass set to 25 u, under restraints that keep the channel whole, its back bonds free of anions, the anions apart and the film unpolarised. Then r²SCAN relaxed it for up to about eight steps at one k-point, with the channel's inner planes held, and lined up the two sides by the potentials at their atoms. The insulator's edges are medians over 6 cells of the glass alone, which PET-MAD quenched and r²SCAN relaxed. They are from PBE0 with 1/ε∞ of exact exchange, in one snapshot of PET-MAD's zero-point and 300 K vibrations. The channel's edges are HSE06's at r²SCAN's lattice, with the valence edge raised as spin–orbit coupling raises r²SCAN's. The code is our DFT code, but for the channel's lattice and spin–orbit shift and the glass's ε∞, which are VASP's.", "check_against_measurements": {"summary": "This method failed its check, against internal photoemission from one group on 12 channels and photoemission from seven groups on silicon. Between channels, a change in the insulator's conduction edge over the channel's valence edge was 0.68 eV off (root mean square), where 0.5 was allowed and predicting no change gives 0.70. A change of insulator was 0.69 eV off for electrons, against 0.64, and 0.87 for holes, against 0.92. Without silica, both were about twice as far off as predicting no change. Against internal photoemission, the conduction edges of insulators other than silica lay 0.5 eV too low on silicon, on average, and 0.5 eV too high on germanium. Barriers for holes were 0.7 eV too high on average, and Al₂O₃'s and HfO₂'s on silicon 0.9 to 2.3 eV too high. Nine of the alloy channels weren't compared, SiGe among them. The channel's gap, which the barrier for electrons subtracts, is unchecked, as are the density, the permittivity and the bonds.", "properties": {}}, "caveats": ["The potential feels no long-range field, and it sets where the ions near the interface end up, and so the interface's dipole. Melting eight pairs again in r²SCAN moved their mean barriers by up to 0.7 eV, and the standard errors leave that out.", "A stack has a gap if r²SCAN gives it over 0.3 eV at its one k-point. The others are averaged in, and the mean is unsound if they are the majority.", "By our own rule, a cell is partly crystallised if its cations' strongest Bragg peak is over half a perfect crystal's. Glassy ones have 0.15 to 0.4 of it, and some lie between.", "The hybrid's gaps of these glasses can miss those of real films by about 2 eV either way. Silica's is 9.9 eV against a measured 8.9 (Afanas'ev and Stesmans, 2000)."], "against_photoemission": "This very pair wasn't compared. In the check's Ta₂O₅ on Si, the barrier for holes is 0.53 eV above one group's measured value. This design may miss by another amount.", "this_stack": {"electron_barrier_ev": 0.637, "hole_barrier_ev": 3.548, "r2scan_gap_at_one_k_point_ev": 0.629}, "mean_of_all_stacks": {"electron_barrier_ev": 0.389, "hole_barrier_ev": 3.796, "percent_with_a_gap": 50.0}, "partly_crystallised": false, "strongest_bragg_peak_of_the_cations": 0.315, "mean_atom_of_the_channel_faces": {"bonds_to_insulator_anions": 2.0, "bonds_to_insulator_cations": 0.0, "bonds_along_the_face": 0.0, "share_with_under_four_bonds": 0.0}, "largest_force_left_ev_angstrom": 0.094, "quench_ps": 14.4, "structure_from_learned_potential": {"lattice_angstrom": [[10.88, 0.0, 0.0], [0.0, 10.88, 0.0], [0.0, 0.0, 30.822]], "sites_fractional": [["Si", 0.0061, 0.0325, 0.4402], ["Si", 0.2216, 0.229, 0.4398], ["Si", 0.9617, 0.4813, 0.441], ["Si", 0.2483, 0.7734, 0.44], ["Si", 0.4677, 0.9695, 0.4488], ["Si", 0.7712, 0.2627, 0.4389], ["Si", 0.51, 0.5211, 0.4419], ["Si", 0.7216, 0.7217, 0.4353], ["Si", 0.1173, 0.3786, 0.3987], ["Si", 0.3729, 0.1201, 0.401], ["Si", 0.1097, 0.8804, 0.3974], ["Si", 0.364, 0.626, 0.3988], ["Si", 0.6168, 0.371, 0.4], ["Si", 0.8737, 0.1305, 0.3919], ["Si", 0.6154, 0.8775, 0.3995], ["Si", 0.8654, 0.6183, 0.3933], ["Si", 0.0021, 0.2539, 0.3512], ["Si", 0.2474, 0.9987, 0.3541], ["Si", 0.9956, 0.7475, 0.3531], ["Si", 0.2462, 0.4985, 0.354], ["Si", 0.4961, 0.2451, 0.3551], ["Si", 0.745, 0.9971, 0.3537], ["Si", 0.495, 0.7496, 0.354], ["Si", 0.7411, 0.4911, 0.352], ["Si", 0.125, 0.125, 0.3089], ["Si", 0.375, 0.375, 0.3089], ["Si", 0.125, 0.625, 0.3089], ["Si", 0.375, 0.875, 0.3089], ["Si", 0.625, 0.125, 0.3089], ["Si", 0.875, 0.375, 0.3089], ["Si", 0.625, 0.625, 0.3089], ["Si", 0.875, 0.875, 0.3089], ["Si", 0.0, 0.0, 0.2647], ["Si", 0.25, 0.25, 0.2647], ["Si", 0.0, 0.5, 0.2647], ["Si", 0.25, 0.75, 0.2647], ["Si", 0.5, 0.0, 0.2647], ["Si", 0.75, 0.25, 0.2647], ["Si", 0.5, 0.5, 0.2647], ["Si", 0.75, 0.75, 0.2647], ["Si", 0.125, 0.375, 0.2206], ["Si", 0.375, 0.125, 0.2206], ["Si", 0.125, 0.875, 0.2206], ["Si", 0.375, 0.625, 0.2206], ["Si", 0.625, 0.375, 0.2206], ["Si", 0.875, 0.125, 0.2206], ["Si", 0.625, 0.875, 0.2206], ["Si", 0.875, 0.625, 0.2206], ["Si", 0.0, 0.25, 0.1765], ["Si", 0.25, 0.0, 0.1765], ["Si", 0.0, 0.75, 0.1765], ["Si", 0.25, 0.5, 0.1765], ["Si", 0.5, 0.25, 0.1765], ["Si", 0.75, 0.0, 0.1765], ["Si", 0.5, 0.75, 0.1765], ["Si", 0.75, 0.5, 0.1765], ["Si", 0.125, 0.125, 0.1324], ["Si", 0.375, 0.375, 0.1324], ["Si", 0.125, 0.625, 0.1324], ["Si", 0.375, 0.875, 0.1324], ["Si", 0.625, 0.125, 0.1324], ["Si", 0.875, 0.375, 0.1324], ["Si", 0.625, 0.625, 0.1324], ["Si", 0.875, 0.875, 0.1324], ["Si", 0.9931, 0.0039, 0.0876], ["Si", 0.2481, 0.2516, 0.0905], ["Si", 0.9985, 0.502, 0.0865], ["Si", 0.2466, 0.7521, 0.0861], ["Si", 0.5008, 0.999, 0.0875], ["Si", 0.7509, 0.2497, 0.087], ["Si", 0.4932, 0.5089, 0.09], ["Si", 0.7496, 0.7523, 0.0874], ["Si", 0.1276, 0.3732, 0.0449], ["Si", 0.3708, 0.1268, 0.0473], ["Si", 0.1151, 0.8778, 0.0436], ["Si", 0.3744, 0.6287, 0.0414], ["Si", 0.6224, 0.386, 0.0496], ["Si", 0.8707, 0.1252, 0.0392], ["Si", 0.6262, 0.8777, 0.0416], ["Si", 0.8732, 0.6284, 0.0418], ["Si", 0.0253, 0.2311, 0.9998], ["Si", 0.2258, 0.0243, 0.0037], ["Si", 0.9743, 0.7741, 0.9966], ["Si", 0.2761, 0.4709, 0.0009], ["Si", 0.4832, 0.2742, 0.0093], ["Si", 0.7634, 0.9797, 0.9926], ["Si", 0.5224, 0.734, 0.9976], ["Si", 0.7209, 0.5219, 0.0017], ["O", 0.1306, 0.4, 0.8089], ["Ti", 0.8075, 0.0075, 0.8862], ["O", 0.3659, 0.3416, 0.5704], ["O", 0.7849, 0.2191, 0.9053], ["Ta", 0.8687, 0.6008, 0.7584], ["O", 0.2585, 0.6273, 0.7463], ["O", 0.6177, 0.6219, 0.4515], ["O", 0.7807, 0.3734, 0.6112], ["O", 0.2018, 0.5186, 0.5286], ["O", 0.1757, 0.745, 0.4864], ["O", 0.4892, 0.521, 0.7183], ["O", 0.0795, 0.7605, 0.665], ["O", 0.8666, 0.8403, 0.6651], ["Ta", 0.8903, 0.1927, 0.7132], ["Ta", 0.0776, 0.0157, 0.8608], ["O", 0.5038, 0.7096, 0.7805], ["Ti", 0.8815, 0.8028, 0.8156], ["O", 0.964, 0.1968, 0.6553], ["Ti", 0.8661, 0.3727, 0.9203], ["O", 0.4628, 0.0485, 0.9111], ["O", 0.3868, 0.919, 0.7412], ["Ti", 0.1463, 0.6284, 0.9201], ["O", 0.5701, 0.7769, 0.5365], ["O", 0.2158, 0.5172, 0.9559], ["O", 0.2449, 0.1375, 0.7309], ["O", 0.9535, 0.1138, 0.5669], ["O", 0.7693, 0.4478, 0.9593], ["Ta", 0.5884, 0.1566, 0.9146], ["O", 0.7477, 0.9398, 0.5418], ["O", 0.1278, 0.6822, 0.5859], ["Ta", 0.2383, 0.9774, 0.7125], ["Ta", 0.7796, 0.2422, 0.8366], ["Ta", 0.5995, 0.7563, 0.8324], ["O", 0.9527, 0.3127, 0.8515], ["O", 0.7902, 0.7668, 0.4789], ["O", 0.9171, 0.5924, 0.6243], ["O", 0.1615, 0.4581, 0.6833], ["O", 0.2905, 0.6763, 0.656], ["O", 0.2691, 0.2889, 0.4849], ["Ta", 0.7029, 0.223, 0.6253], ["Ti", 0.0352, 0.2704, 0.7971], ["Ta", 0.0517, 0.082, 0.6174], ["O", 0.7581, 0.0492, 0.6342], ["O", 0.0095, 0.6129, 0.7256], ["O", 0.976, 0.2965, 0.9561], ["Ti", 0.388, 0.5353, 0.7641], ["O", 0.1285, 0.1282, 0.9859], ["Ta", 0.0856, 0.6514, 0.5259], ["O", 0.9623, 0.6582, 0.8217], ["O", 0.5375, 0.2383, 0.6285], ["O", 0.7638, 0.8517, 0.8604], ["O", 0.0711, 0.9081, 0.603], ["O", 0.5959, 0.6053, 0.8635], ["O", 0.3822, 0.3692, 0.988], ["O", 0.8592, 0.23, 0.7772], ["O", 0.7439, 0.2458, 0.6893], ["O", 0.5613, 0.9003, 0.6117], ["O", 0.967, 0.0046, 0.909], ["O", 0.6239, 0.5557, 0.6336], ["O", 0.0491, 0.2738, 0.7332], ["Ti", 0.3244, 0.4101, 0.5195], ["O", 0.3296, 0.8364, 0.5709], ["O", 0.296, 0.9313, 0.6561], ["O", 0.478, 0.836, 0.8651], ["O", 0.8806, 0.0792, 0.8394], ["O", 0.264, 0.7442, 0.9145], ["O", 0.6188, 0.9725, 0.7008], ["Ta", 0.5759, 0.4294, 0.8511], ["O", 0.8676, 0.3708, 0.4544], ["Ti", 0.6163, 0.583, 0.6903], ["Ta", 0.819, 0.0856, 0.5281], ["O", 0.121, 0.1239, 0.4524], ["O", 0.4213, 0.0783, 0.5767], ["O", 0.8658, 0.8722, 0.9828], ["O", 0.5702, 0.2094, 0.9732], ["O", 0.117, 0.14, 0.8195], ["O", 0.0336, 0.7172, 0.9531], ["Ti", 0.9501, 0.7506, 0.6146], ["Ti", 0.7674, 0.5358, 0.6037], ["O", 0.9316, 0.0114, 0.4847], ["O", 0.4798, 0.8013, 0.9535], ["O", 0.2907, 0.9568, 0.964], ["O", 0.0812, 0.0089, 0.6786], ["O", 0.7426, 0.1773, 0.4807], ["O", 0.359, 0.866, 0.4527], ["Ta", 0.3672, 0.8841, 0.9138], ["O", 0.9386, 0.7379, 0.5484], ["O", 0.6273, 0.9067, 0.791], ["O", 0.1289, 0.8759, 0.7422], ["O", 0.7534, 0.4123, 0.8663], ["O", 0.4991, 0.9927, 0.4995], ["O", 0.7119, 0.0192, 0.9431], ["O", 0.8849, 0.0268, 0.723], ["O", 0.1971, 0.1513, 0.6044], ["Ta", 0.7393, 0.7526, 0.5383], ["O", 0.7588, 0.5392, 0.717], ["O", 0.6623, 0.1039, 0.8582], ["O", 0.4397, 0.4775, 0.8175], ["O", 0.5253, 0.3128, 0.8929], ["O", 0.9065, 0.46, 0.7891], ["O", 0.0278, 0.8816, 0.83], ["Ta", 0.2256, 0.7989, 0.6218], ["O", 0.1599, 0.5808, 0.8628], ["Ti", 0.3709, 0.2157, 0.6075], ["Ta", 0.2231, 0.3102, 0.7093], ["Ta", 0.4735, 0.922, 0.5582], ["O", 0.4495, 0.4766, 0.4874], ["O", 0.7455, 0.6825, 0.7989], ["Ta", 0.0184, 0.4988, 0.8429], ["O", 0.9933, 0.5537, 0.486], ["O", 0.7652, 0.7679, 0.603], ["O", 0.2321, 0.9717, 0.8794], ["O", 0.6161, 0.7522, 0.6946], ["O", 0.7141, 0.1801, 0.5654], ["O", 0.3192, 0.2683, 0.6624], ["O", 0.7414, 0.578, 0.5474], ["Ta", 0.546, 0.8605, 0.742], ["Ta", 0.6952, 0.8991, 0.6507], ["O", 0.6218, 0.6254, 0.9851], ["Ti", 0.9809, 0.8851, 0.7094], ["Ti", 0.1638, 0.6186, 0.6977], ["O", 0.8905, 0.8037, 0.7558], ["O", 0.3196, 0.3811, 0.7501], ["O", 0.6345, 0.3124, 0.8094], ["O", 0.9736, 0.5032, 0.9031]]}, "structure_after_r2scan": {"lattice_angstrom": [[10.88, 0.0, 0.0], [0.0, 10.88, 0.0], [0.0, 0.0, 30.822]], "sites_fractional": [["Si", 0.0151, 0.0312, 0.4391], ["Si", 0.2282, 0.2271, 0.4387], ["Si", 0.9684, 0.4782, 0.4395], ["Si", 0.2588, 0.7728, 0.4383], ["Si", 0.4765, 0.9669, 0.4472], ["Si", 0.7781, 0.2615, 0.4393], ["Si", 0.5173, 0.5212, 0.4408], ["Si", 0.7284, 0.7193, 0.4344], ["Si", 0.1233, 0.3769, 0.3984], ["Si", 0.3789, 0.1186, 0.4008], ["Si", 0.1156, 0.8784, 0.3974], ["Si", 0.3704, 0.6246, 0.3982], ["Si", 0.6217, 0.3685, 0.4007], ["Si", 0.8779, 0.1287, 0.3924], ["Si", 0.6222, 0.8758, 0.3992], ["Si", 0.8711, 0.6166, 0.3928], ["Si", 0.0035, 0.2543, 0.3511], ["Si", 0.25, 0.9994, 0.3538], ["Si", 0.9982, 0.7486, 0.3527], ["Si", 0.2486, 0.4995, 0.3535], ["Si", 0.4986, 0.2462, 0.3548], ["Si", 0.7476, 0.9984, 0.3533], ["Si", 0.4981, 0.7506, 0.3535], ["Si", 0.743, 0.4908, 0.352], ["Si", 0.125, 0.125, 0.3089], ["Si", 0.375, 0.375, 0.3089], ["Si", 0.125, 0.625, 0.3089], ["Si", 0.375, 0.875, 0.3089], ["Si", 0.625, 0.125, 0.3089], ["Si", 0.875, 0.375, 0.3089], ["Si", 0.625, 0.625, 0.3089], ["Si", 0.875, 0.875, 0.3089], ["Si", 0.0, 0.0, 0.2647], ["Si", 0.25, 0.25, 0.2647], ["Si", 0.0, 0.5, 0.2647], ["Si", 0.25, 0.75, 0.2647], ["Si", 0.5, 0.0, 0.2647], ["Si", 0.75, 0.25, 0.2647], ["Si", 0.5, 0.5, 0.2647], ["Si", 0.75, 0.75, 0.2647], ["Si", 0.125, 0.375, 0.2206], ["Si", 0.375, 0.125, 0.2206], ["Si", 0.125, 0.875, 0.2206], ["Si", 0.375, 0.625, 0.2206], ["Si", 0.625, 0.375, 0.2206], ["Si", 0.875, 0.125, 0.2206], ["Si", 0.625, 0.875, 0.2206], ["Si", 0.875, 0.625, 0.2206], ["Si", 0.0, 0.25, 0.1765], ["Si", 0.25, 0.0, 0.1765], ["Si", 0.0, 0.75, 0.1765], ["Si", 0.25, 0.5, 0.1765], ["Si", 0.5, 0.25, 0.1765], ["Si", 0.75, 0.0, 0.1765], ["Si", 0.5, 0.75, 0.1765], ["Si", 0.75, 0.5, 0.1765], ["Si", 0.125, 0.125, 0.1324], ["Si", 0.375, 0.375, 0.1324], ["Si", 0.125, 0.625, 0.1324], ["Si", 0.375, 0.875, 0.1324], ["Si", 0.625, 0.125, 0.1324], ["Si", 0.875, 0.375, 0.1324], ["Si", 0.625, 0.625, 0.1324], ["Si", 0.875, 0.875, 0.1324], ["Si", 0.9965, 0.0014, 0.0875], ["Si", 0.2504, 0.2497, 0.0907], ["Si", 0.0008, 0.5003, 0.0871], ["Si", 0.2489, 0.7505, 0.0864], ["Si", 0.5025, 0.998, 0.0881], ["Si", 0.753, 0.2482, 0.0873], ["Si", 0.4962, 0.5067, 0.09], ["Si", 0.7522, 0.7505, 0.0876], ["Si", 0.131, 0.373, 0.0454], ["Si", 0.3746, 0.1256, 0.0475], ["Si", 0.1211, 0.8771, 0.0431], ["Si", 0.378, 0.6281, 0.0415], ["Si", 0.6265, 0.3842, 0.0493], ["Si", 0.8748, 0.1249, 0.0395], ["Si", 0.6292, 0.8777, 0.0423], ["Si", 0.8775, 0.6264, 0.0421], ["Si", 0.0316, 0.2294, 0.001], ["Si", 0.232, 0.0244, 0.0035], ["Si", 0.9795, 0.7722, 0.9977], ["Si", 0.2819, 0.4684, 0.0023], ["Si", 0.4869, 0.2726, 0.0098], ["Si", 0.7707, 0.9769, 0.9947], ["Si", 0.5286, 0.7326, 0.9991], ["Si", 0.7253, 0.5215, 0.0023], ["O", 0.1544, 0.3941, 0.8137], ["Ti", 0.8212, 0.9973, 0.8885], ["O", 0.3894, 0.3342, 0.5689], ["O", 0.7953, 0.2207, 0.9064], ["Ta", 0.8934, 0.5982, 0.7593], ["O", 0.2835, 0.6228, 0.7431], ["O", 0.6238, 0.6222, 0.4519], ["O", 0.8074, 0.3563, 0.6092], ["O", 0.2136, 0.5087, 0.5285], ["O", 0.1894, 0.738, 0.485], ["O", 0.515, 0.5105, 0.7171], ["O", 0.1027, 0.7523, 0.663], ["O", 0.8897, 0.8293, 0.6654], ["Ta", 0.9153, 0.188, 0.7143], ["Ta", 0.0897, 0.0095, 0.8605], ["O", 0.5235, 0.7059, 0.7793], ["Ti", 0.8959, 0.7996, 0.816], ["O", 0.0011, 0.191, 0.6585], ["Ti", 0.8751, 0.3741, 0.9216], ["O", 0.4788, 0.0457, 0.9093], ["O", 0.4108, 0.9189, 0.7394], ["Ti", 0.1567, 0.6309, 0.9223], ["O", 0.5894, 0.765, 0.5379], ["O", 0.2203, 0.5155, 0.9573], ["O", 0.2583, 0.1318, 0.7274], ["O", 0.9658, 0.1102, 0.568], ["O", 0.774, 0.4494, 0.959], ["Ta", 0.603, 0.1551, 0.9158], ["O", 0.7616, 0.9329, 0.5403], ["O", 0.1466, 0.6788, 0.584], ["Ta", 0.2604, 0.9701, 0.7106], ["Ta", 0.7972, 0.2345, 0.8373], ["Ta", 0.6129, 0.7507, 0.8323], ["O", 0.969, 0.3077, 0.8524], ["O", 0.8011, 0.7617, 0.4781], ["O", 0.9389, 0.5847, 0.6227], ["O", 0.1747, 0.4533, 0.681], ["O", 0.3116, 0.6675, 0.6532], ["O", 0.2813, 0.2841, 0.484], ["Ta", 0.7211, 0.2114, 0.6252], ["Ti", 0.0564, 0.2688, 0.7989], ["Ta", 0.0718, 0.0755, 0.6161], ["O", 0.7878, 0.0419, 0.6353], ["O", 0.0329, 0.6163, 0.7257], ["O", 0.9826, 0.298, 0.9575], ["Ti", 0.4078, 0.5244, 0.7611], ["O", 0.1338, 0.1274, 0.9855], ["Ta", 0.1014, 0.6428, 0.5236], ["O", 0.979, 0.6546, 0.822], ["O", 0.5561, 0.2297, 0.6307], ["O", 0.7786, 0.8441, 0.8611], ["O", 0.0908, 0.9019, 0.6014], ["O", 0.6115, 0.5985, 0.8619], ["O", 0.3867, 0.3671, 0.9878], ["O", 0.8802, 0.2229, 0.7785], ["O", 0.7709, 0.239, 0.6885], ["O", 0.5875, 0.9, 0.6111], ["O", 0.9805, 0.991, 0.9095], ["O", 0.6544, 0.545, 0.6342], ["O", 0.0689, 0.2759, 0.7352], ["Ti", 0.3389, 0.4032, 0.5184], ["O", 0.3552, 0.831, 0.5698], ["O", 0.3169, 0.9233, 0.6544], ["O", 0.4919, 0.8275, 0.8655], ["O", 0.8988, 0.0736, 0.8421], ["O", 0.2755, 0.7448, 0.9176], ["O", 0.6465, 0.9663, 0.701], ["Ta", 0.5927, 0.4223, 0.8497], ["O", 0.8737, 0.3701, 0.4547], ["Ti", 0.6426, 0.5768, 0.6904], ["Ta", 0.8335, 0.0793, 0.5274], ["O", 0.1259, 0.1253, 0.4528], ["O", 0.4439, 0.0716, 0.5763], ["O", 0.8706, 0.869, 0.9832], ["O", 0.5741, 0.2064, 0.9734], ["O", 0.1323, 0.1331, 0.8191], ["O", 0.0392, 0.7164, 0.9537], ["Ti", 0.9716, 0.7446, 0.6131], ["Ti", 0.7937, 0.5191, 0.6026], ["O", 0.944, 0.0059, 0.4846], ["O", 0.4897, 0.8029, 0.9548], ["O", 0.3019, 0.9627, 0.9631], ["O", 0.1018, 0.9935, 0.6765], ["O", 0.7556, 0.1772, 0.4825], ["O", 0.3653, 0.8672, 0.4536], ["Ta", 0.3802, 0.8842, 0.9146], ["O", 0.9561, 0.7328, 0.5474], ["O", 0.6475, 0.9012, 0.7911], ["O", 0.1536, 0.8663, 0.7408], ["O", 0.7699, 0.4082, 0.8641], ["O", 0.5181, 0.9852, 0.4978], ["O", 0.7233, 0.0178, 0.9441], ["O", 0.9143, 0.0213, 0.7236], ["O", 0.2169, 0.1414, 0.6016], ["Ta", 0.7592, 0.7444, 0.5377], ["O", 0.7837, 0.5346, 0.7179], ["O", 0.6827, 0.097, 0.8595], ["O", 0.4586, 0.4712, 0.8146], ["O", 0.5407, 0.3097, 0.8921], ["O", 0.9368, 0.4554, 0.7885], ["O", 0.0446, 0.8765, 0.8284], ["Ta", 0.2476, 0.7912, 0.6191], ["O", 0.1738, 0.5835, 0.8648], ["Ti", 0.3925, 0.2089, 0.6059], ["Ta", 0.2375, 0.3051, 0.7066], ["Ta", 0.499, 0.9167, 0.5565], ["O", 0.4598, 0.4754, 0.487], ["O", 0.7641, 0.6777, 0.7984], ["Ta", 0.037, 0.4971, 0.8445], ["O", 0.0045, 0.5498, 0.4846], ["O", 0.7893, 0.7682, 0.6021], ["O", 0.2445, 0.965, 0.8788], ["O", 0.6375, 0.7458, 0.6937], ["O", 0.7218, 0.1647, 0.5666], ["O", 0.3332, 0.2648, 0.6597], ["O", 0.7633, 0.5694, 0.5477], ["Ta", 0.5688, 0.8568, 0.7414], ["Ta", 0.7198, 0.8917, 0.6502], ["O", 0.6267, 0.6246, 0.9853], ["Ti", 0.005, 0.8763, 0.7091], ["Ti", 0.1849, 0.6134, 0.6953], ["O", 0.9096, 0.7993, 0.7563], ["O", 0.3375, 0.3716, 0.7474], ["O", 0.6521, 0.3012, 0.8093], ["O", 0.9828, 0.5027, 0.9032]]}, "definitions": "The barrier for holes is the channel's valence edge less the insulator's, and that for electrons is the insulator's conduction edge less the channel's. By our own rule, the glass's valence edge passes over one filled level for every 20 anions, which in oxides usually puts it 0.2 to 0.7 eV under the highest, and with nitrogen can put it further. Its conduction edge passes over up to as many empty levels that are spread over fewer than ten atoms.", "run_times": ["r²SCAN and HSE06 on the channel's crystal in our DFT code (8 atoms): 26 s on 16 vCPUs (Intel Xeon).", "melt, quench and vibrations of the glass with PET-MAD, 6 runs (99 atoms): 1,526 to 2,087 s each on 4 vCPUs (AMD EPYC).", "r²SCAN relaxation of the glass in our DFT code, 6 runs (99 atoms): 142 to 1,364 s each on 16 vCPUs (AMD EPYC, Intel Xeon).", "levels of the glass in our DFT code, once with HSE06 and twice with dielectric-dependent PBE0, 6 runs (99 atoms): 264 to 452 s each on 16 vCPUs (AMD EPYC, Intel Xeon).", "melt and quench of the insulator on the channel with PET-MAD, 10 runs (213 atoms): 914 to 1,287 s each on 16 vCPUs (AMD EPYC, Intel Xeon).", "r²SCAN relaxation of the stack in our DFT code, 10 runs (213 atoms): 122 to 420 s each on 16 vCPUs (AMD EPYC, Intel Xeon)."]}